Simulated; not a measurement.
{"formula": "CsLuSe2", "space_group": "R-3m", "property": "phonon spectrum", "method": {"name": "harmonic phonons by finite displacements in r²SCAN+rVV10", "program": "The DFT code for the forces and phonopy 4.13 for the interpolation, with our own scripts for the force constants and sums", "known_error": "In our tests of r²SCAN on insulators without moments, the highest optical frequency at Γ, without any longitudinal shift, was typically 1.3% from the measured one (91 crystals) and the entropy at 298 K 1.2% (62), with nine in ten within about 6 and 4%, but one soft polar mode was 30% too low."}, "notes": ["The force constants are from frozen waves at 8 distinct wavevectors, on a superlattice that is at least 16 Å across.", "The LO–TO splitting is from Born charges and ε∞ found by perturbation theory with r²SCAN.", "The optical frequencies at Γ are without the shift of the longitudinal modes.", "The sums over the modes are given whether or not the crystal survives to each temperature, and leave out anharmonicity and thermal expansion.", "An instability between the calculated wavevectors could be missed, as could a weak one to a uniform strain.", "The Debye temperature is that of a Debye spectrum with the same mean frequency, and can lie far from the usual one, which rests on the sound waves.", "The dispersion's lines are in the reciprocal axes of the conventional cell, and run from Γ up to the wave that doubles the primitive cell. A point with * is interpolated, which is least sure for the lowest branches, and can make a real mode imaginary. At ζ = 0 the longitudinal modes have their shift for that direction.", "Wavevectors q are in the reciprocal axes of the conventional cell.", "The remaining notes are on the crystal's structure and ground state.", "The gap in r²SCAN+rVV10 is typically 20 to 30% too narrow, by our tests."], "values": {"has_imaginary_modes": false, "highest_frequency_cm-1": 202, "optical_frequencies_at_gamma_cm-1": [56, 56, 96, 126, 126, 132, 132, 174, 175], "highest_longitudinal_frequency_at_gamma_cm-1": 202, "frequencies_at_zone_boundary_cm-1": {"q = (0, 0, 3/2)": [32, 32, 46, 46, 61, 86, 126, 126, 132, 132, 180, 200], "q = (0, 1/2, 1)": [48, 55, 69, 71, 77, 115, 128, 135, 139, 150, 163, 169], "q = (1/2, 0, 1/2)": [51, 67, 68, 70, 73, 109, 129, 135, 139, 152, 166, 169]}, "dispersion_cm-1": {"(ζ, 0, 0)": {"ζ = 0": [0, 0, 0, 56, 56, 96, 126, 132, 132, 174, 175, 191], "ζ = 3/8*": [50, 61, 64, 68, 77, 102, 130, 134, 141, 151, 163, 177], "ζ = 3/4": [38, 38, 59, 62, 80, 94, 129, 133, 142, 162, 163, 176], "ζ = 9/8*": [34, 39, 48, 55, 58, 87, 126, 133, 135, 151, 176, 190], "ζ = 3/2": [48, 55, 69, 71, 77, 115, 128, 135, 139, 150, 163, 169]}, "(ζ, ζ, 0)": {"ζ = 0": [0, 0, 0, 56, 56, 96, 126, 132, 132, 174, 175, 191], "ζ = 1/6*": [40, 58, 63, 64, 84, 85, 130, 135, 143, 157, 164, 177], "ζ = 1/4": [51, 64, 64, 73, 87, 106, 132, 138, 140, 158, 159, 166], "ζ = 1/3*": [61, 62, 65, 73, 102, 102, 134, 135, 139, 160, 160, 163], "ζ = 1/2": [48, 55, 69, 71, 77, 115, 128, 135, 139, 150, 163, 169]}, "(0, 0, ζ)": {"ζ = 0": [0, 0, 0, 56, 56, 114, 126, 126, 132, 132, 174, 202], "ζ = 3/8*": [10, 10, 19, 55, 55, 111, 126, 126, 132, 132, 175, 201], "ζ = 3/4*": [20, 20, 37, 52, 52, 103, 126, 126, 132, 132, 177, 201], "ζ = 9/8*": [28, 28, 49, 49, 53, 93, 126, 126, 132, 132, 179, 200], "ζ = 3/2": [32, 32, 46, 46, 61, 86, 126, 126, 132, 132, 180, 200]}}, "density_of_states": {"bin_width_cm-1": 20, "percent_of_modes": [0, 3, 15, 20, 8, 5, 19, 14, 15, 2, 0]}, "mean_frequency_cm-1": 109, "mean_frequency_by_element_cm-1": {"Cs": 64, "Lu": 98, "Se": 136}, "debye_temperature_of_the_mean_frequency_K": 209, "widest_gap_cm-1": 11, "branch_groups": [{"branches": 6, "range_cm-1": [0, 115], "kinetic_energy_percent": {"Cs": 49, "Lu": 35, "Se": 16}}, {"branches": 6, "range_cm-1": [126, 202], "kinetic_energy_percent": {"Se": 84, "Lu": 15}}], "zero_point_energy_meV_per_atom": 20.2, "vibrational_free_energy_meV_per_atom": {"50 K": 19, "100 K": 12, "200 K": -16, "298 K": -57, "600 K": -224, "1000 K": -506}, "vibrational_entropy_J_per_K_mol_atoms": {"50 K": 7.6, "100 K": 19.0, "200 K": 34.3, "298 K": 43.9, "600 K": 61.1, "1000 K": 73.8}, "isochoric_heat_capacity_J_per_K_mol_atoms": {"50 K": 12.4, "100 K": 20.1, "200 K": 23.5, "298 K": 24.3, "600 K": 24.8, "1000 K": 24.9}, "isochoric_specific_heat_at_298_K_J_per_g_K": 0.209, "mean_on_site_force_constant_N_per_m": {"Cs": 35, "Lu": 117, "Se": 92}, "rms_displacement_along_one_axis_at_298_K_Å": {"Cs": 0.13, "Lu": 0.091, "Se": 0.094}, "rms_displacement_along_one_axis_at_0_K_Å": {"Cs": 0.046, "Lu": 0.035, "Se": 0.042}, "rms_displacement_by_axis_at_298_K_Å": {"Cs": {"c": 0.117, "perpendicular to c": 0.136}, "Lu": {"c": 0.095, "perpendicular to c": 0.089}, "Se": {"c": 0.093, "perpendicular to c": 0.094}}}, "structure": {"cell": {"a": 4.127, "c": 24.884}, "sites": [["Cs", "3a", 0, 0, 0], ["Lu", "3b", 0, 0, 0.5], ["Se", "6c", 0, 0, 0.2279]], "relaxed_in": "r²SCAN+rVV10", "starting_structure": "a calculated one from the Alexandria database"}, "ground_state": {"method": "r²SCAN+rVV10", "program": "dft", "energy_above_hull_meV_per_atom": 0, "magnetic_order": "none"}, "notes_on_the_results": {"notes": ["The zone's boundary is listed only where a wave doubles the cell. The softest mode there has 60% of its kinetic energy on Lu and 40% on Se, and moves the atoms mostly perpendicular to c. Lu moves furthest."]}, "run_times": {"this_property": ["r²SCAN+rVV10 single point, 7 runs (4 atoms, 256 k-points): 10 to 34 s each on 4 vCPUs (Intel Xeon), summing to 3.3 min.", "r²SCAN+rVV10 single point, 27 runs: from 6 s (8 atoms, 128 k-points) to 69 s (16 atoms, 64 k-points) on 16 vCPUs, summing to 13 min.", "r²SCAN DFPT permittivity and Born charges with their ground state (4 atoms, 196 k-points, further k-points of its own for the field's response): 26 s on 4 vCPUs (Intel Xeon).", "phonopy, phonon spectrum and thermal properties from given force constants (4 atoms): 2 s on 4 vCPUs (AMD EPYC).", "phonopy, phonon density of states from given force constants (4 atoms): 1 s on 4 vCPUs (AMD EPYC).", "phonopy, phonon dispersion from given force constants (4 atoms): 1 s on 4 vCPUs (AMD EPYC).", "Together these used 3.7 vCPU-hours."]}}